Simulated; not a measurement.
{"formula": "BiGaHfO5", "space_group": "C2/c", "property": "infrared spectrum", "method": {"name": "r²SCAN, from the harmonic vibrations at Γ and the Born charges", "program": "dft", "known_error": "In our tests of r²SCAN on 200 measured infrared and Raman lines of 41 crystals, half of the frequencies were within 1.6% and nine in ten within 7%, soft ones worst, but no intensity was compared with a measurement."}, "notes": ["By symmetry, the optical modes are 9Ag + 12Bg, seen in Raman spectra alone; and 11Au + 13Bu, seen in infrared spectra alone.", "Only a few kinds of bond are examined in naming a mode's motion, so it may also stretch others.", "The lines are at their harmonic, transverse frequencies, and a negative one is imaginary. Stability away from Γ wasn't calculated. Intensities are areas, averaged over directions and for a mole of the formula as it's written. A relative one has the largest as 100, and is null where symmetry forbids the line. Brackets give the direction of the field that is absorbed. Only the main shares of the kinetic energy are given.", "The values leave out spin–orbit coupling.", "The remaining notes are on the crystal's structure and ground state.", "With spin–orbit coupling a gap in r²SCAN is usually too narrow, so it needn't be nearer the real one than the gap without."], "caution": "Some of these results are doubtful; see the notes after them.", "values": {"infrared_active_lines": 24, "strongest_line_cm-1": null, "as_calculated_for_the_unstable_structure": {"strongest_line_cm-1": 547, "its_intensity_km_per_mol": 1032, "total_intensity_km_per_mol": 8408, "highest_polar_longitudinal_frequency_cm-1": 737, "lines": [{"frequency_cm-1": -109, "symmetry": "Bu (⊥ b)", "relative_intensity": 69, "raman_active": false, "kinetic_energy": "Bi 46%, O 39%"}, {"frequency_cm-1": -97, "symmetry": "Bg", "relative_intensity": null, "raman_active": true, "kinetic_energy": "O 77%, Bi 21%"}, {"frequency_cm-1": -52, "symmetry": "Au (∥ b)", "relative_intensity": 56, "raman_active": false, "kinetic_energy": "O 37%, Bi 32%, Hf 27%"}, {"frequency_cm-1": -37, "symmetry": "Bg", "relative_intensity": null, "raman_active": true, "kinetic_energy": "Bi 74%, O 24%"}, {"frequency_cm-1": 44, "symmetry": "Bu (⊥ b)", "relative_intensity": 13, "raman_active": false, "kinetic_energy": "Hf 44%, Bi 41%"}, {"frequency_cm-1": 88, "symmetry": "Bg", "relative_intensity": null, "raman_active": true, "kinetic_energy": "Bi 52%, Ga 25%, O 23%"}, {"frequency_cm-1": 89, "symmetry": "Ag", "relative_intensity": null, "raman_active": true, "kinetic_energy": "Bi 91%"}, {"frequency_cm-1": 115, "symmetry": "Bu (⊥ b)", "relative_intensity": 18, "raman_active": false, "kinetic_energy": "Hf 58%, O 25%"}, {"frequency_cm-1": 123, "symmetry": "Bg", "relative_intensity": null, "raman_active": true, "kinetic_energy": "Bi 45%, O 37%, Ga 18%"}, {"frequency_cm-1": 144, "symmetry": "Au (∥ b)", "relative_intensity": 16, "raman_active": false, "kinetic_energy": "Hf 64%, O 24%"}, {"frequency_cm-1": 145, "symmetry": "Bu (⊥ b)", "relative_intensity": 24, "raman_active": false, "kinetic_energy": "O 56%, Ga 24%"}, {"frequency_cm-1": 153, "symmetry": "Ag", "relative_intensity": null, "raman_active": true, "kinetic_energy": "O 65%, Ga 31%"}, {"frequency_cm-1": 155, "symmetry": "Bu (⊥ b)", "relative_intensity": 22, "raman_active": false, "kinetic_energy": "O 41%, Hf 36%, Ga 18%"}, {"frequency_cm-1": 173, "symmetry": "Au (∥ b)", "relative_intensity": 65, "raman_active": false, "kinetic_energy": "O 49%, Hf 47%"}, {"frequency_cm-1": 186, "symmetry": "Bg", "relative_intensity": null, "raman_active": true, "kinetic_energy": "Ga 76%, O 21%"}, {"frequency_cm-1": 190, "symmetry": "Bu (⊥ b)", "relative_intensity": 74, "raman_active": false, "kinetic_energy": "O 56%, Ga 18%, Hf 16%"}, {"frequency_cm-1": 202, "symmetry": "Au (∥ b)", "relative_intensity": 0, "raman_active": false, "kinetic_energy": "O 46%, Hf 31%, Ga 19%"}, {"frequency_cm-1": 214, "symmetry": "Bu (⊥ b)", "relative_intensity": 0, "raman_active": false, "kinetic_energy": "O 55%, Hf 23%, Ga 17%"}, {"frequency_cm-1": 230, "symmetry": "Ag", "relative_intensity": null, "raman_active": true, "kinetic_energy": "O 67%, Ga 33%"}, {"frequency_cm-1": 232, "symmetry": "Au (∥ b)", "relative_intensity": 4, "raman_active": false, "kinetic_energy": "Hf 67%, Ga 15%"}, {"frequency_cm-1": 242, "symmetry": "Bu (⊥ b)", "relative_intensity": 20, "raman_active": false, "kinetic_energy": "O 72%, Hf 21%"}, {"frequency_cm-1": 266, "symmetry": "Bg", "relative_intensity": null, "raman_active": true, "kinetic_energy": "O 71%, Ga 29%"}, {"frequency_cm-1": 291, "symmetry": "Au (∥ b)", "relative_intensity": 55, "raman_active": false, "kinetic_energy": "O 56%, Ga 28%"}, {"frequency_cm-1": 292, "symmetry": "Ag", "relative_intensity": null, "raman_active": true, "kinetic_energy": "O 92%"}, {"frequency_cm-1": 312, "symmetry": "Bg", "relative_intensity": null, "raman_active": true, "kinetic_energy": "O 90%"}, {"frequency_cm-1": 326, "symmetry": "Bu (⊥ b)", "relative_intensity": 21, "raman_active": false, "kinetic_energy": "O 71%, Ga 21%"}, {"frequency_cm-1": 343, "symmetry": "Au (∥ b)", "relative_intensity": 2, "raman_active": false, "kinetic_energy": "O 92%"}, {"frequency_cm-1": 350, "symmetry": "Bu (⊥ b)", "relative_intensity": 77, "raman_active": false, "kinetic_energy": "O 63%, Ga 31%"}, {"frequency_cm-1": 372, "symmetry": "Ag", "relative_intensity": null, "raman_active": true, "kinetic_energy": "O 84%"}, {"frequency_cm-1": 373, "symmetry": "Au (∥ b)", "relative_intensity": 21, "raman_active": false, "kinetic_energy": "O 88%"}, {"frequency_cm-1": 381, "symmetry": "Bg", "relative_intensity": null, "raman_active": true, "kinetic_energy": "O 83%, Ga 16%"}, {"frequency_cm-1": 425, "symmetry": "Ag", "relative_intensity": null, "raman_active": true, "kinetic_energy": "O 99%"}, {"frequency_cm-1": 426, "symmetry": "Bg", "relative_intensity": null, "raman_active": true, "kinetic_energy": "O 89%"}, {"frequency_cm-1": 466, "symmetry": "Au (∥ b)", "relative_intensity": 15, "raman_active": false, "kinetic_energy": "O 96%"}, {"frequency_cm-1": 511, "symmetry": "Ag", "relative_intensity": null, "raman_active": true, "kinetic_energy": "O 97%"}, {"frequency_cm-1": 547, "symmetry": "Bu (⊥ b)", "relative_intensity": 100, "raman_active": false, "kinetic_energy": "O 95%"}, {"frequency_cm-1": 603, "symmetry": "Bu (⊥ b)", "relative_intensity": 52, "raman_active": false, "kinetic_energy": "O 91%", "motion": "stretches Ga–O"}, {"frequency_cm-1": 621, "symmetry": "Au (∥ b)", "relative_intensity": 61, "raman_active": false, "kinetic_energy": "O 88%", "motion": "stretches Ga–O"}, {"frequency_cm-1": 622, "symmetry": "Bg", "relative_intensity": null, "raman_active": true, "kinetic_energy": "O 93%", "motion": "stretches Ga–O"}, {"frequency_cm-1": 658, "symmetry": "Ag", "relative_intensity": null, "raman_active": true, "kinetic_energy": "O 91%", "motion": "stretches Ga–O"}, {"frequency_cm-1": 666, "symmetry": "Bg", "relative_intensity": null, "raman_active": true, "kinetic_energy": "O 94%", "motion": "stretches Ga–O"}, {"frequency_cm-1": 666, "symmetry": "Bu (⊥ b)", "relative_intensity": 31, "raman_active": false, "kinetic_energy": "O 91%", "motion": "stretches Ga–O"}, {"frequency_cm-1": 735, "symmetry": "Au (∥ b)", "relative_intensity": 0, "raman_active": false, "kinetic_energy": "O 98%", "motion": "stretches Ga–O"}, {"frequency_cm-1": 778, "symmetry": "Ag", "relative_intensity": null, "raman_active": true, "kinetic_energy": "O 99%", "motion": "stretches Ga–O"}, {"frequency_cm-1": 801, "symmetry": "Bg", "relative_intensity": null, "raman_active": true, "kinetic_energy": "O 97%"}]}}, "structure": {"cell": {"a": 6.813, "b": 9.294, "c": 7.462, "beta": 113.07}, "sites": [["Bi", "4e", 0, 0.3276, 0.25], ["Ga", "4e", 0, 0.678, 0.25], ["Hf", "4a", 0, 0, 0], ["O", "4e", 0, 0.0882, 0.25], ["O", "8f", 0.1156, 0.2067, 0.6142], ["O", "8f", 0.1847, 0.4446, 0.9284]], "relaxed_in": "r²SCAN", "starting_structure": "a calculated one from the Alexandria database"}, "ground_state": {"method": "r²SCAN", "program": "dft", "energy_above_hull_meV_per_atom": 80, "magnetic_order": "none"}, "notes_on_the_results": {"notes": ["No line or strength counts as a value, since the structure is unstable.", "The Born charges, as means over directions and each element's atoms, are 4.90 for Bi, 3.01 for Ga, 5.51 for Hf and −2.68 for O. A line's dipole needn't follow from the mean Born charges, since their principal values run from 3.20 to 5.78 for Bi, from 4.11 to 6.69 for Hf and from −3.95 to −1.21 for O.", "An imaginary frequency means that in r²SCAN the crystal would distort along that vibration. Moving the atoms along the vibration at 109i cm⁻¹ would lower the space group to Cc.", "The remaining notes are on the crystal's structure and ground state.", "Without spin–orbit coupling, a wide gap in r²SCAN of an oxide of Bi is typically within about 10% of the measured edge of absorption."]}, "run_times": {"this_property": ["r²SCAN DFPT Γ-point phonons, permittivity and Born charges with their ground state (16 atoms, 84 k-points, further k-points of its own for the field's response): 65 s on 16 vCPUs (Intel Xeon)."]}}